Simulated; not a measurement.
{"formula": "InSiO3", "space_group": "P-31m", "property": "point defect", "of": {"defect": "F on O's site"}, "method": {"name": "r²SCAN supercell at one k-point, searched from several starting structures in PBEsol, corrected for its size, and set against HSE06's band edges", "program": "VASP 6.6.1, with our DFT code for the band edges and the permittivity, and pydefect 0.10.1 for the correction", "known_error": "Twenty donors' levels were 0.15 eV from measured ones on average, but the seven deeper than 0.1 eV were 0.4 off and the worst 1.4; formation energies were 0.5 eV off for Schottky and Frenkel pairs, nearly all in halides, and a like calculation of neutral oxygen vacancies was 0.8 eV off."}, "notes": ["The remaining notes are on the crystal's structure and ground state.", "The gap in r²SCAN is typically 20 to 30% too narrow, by our tests."], "caution": "Some of these results are doubtful; see the notes after them.", "values": {"host_band_gap_eV": 4.35, "stable_charges": [1, 0, -1], "transition_levels": [{"charges": "+1/0", "above_valence_band_eV": 3.25, "below_conduction_band_eV": 1.1, "kind": "electron localised at the defect"}, {"charges": "0/-1", "above_valence_band_eV": null, "below_conduction_band_eV": null}], "formation_energy_with_fermi_level_at_valence_band_top_eV": {"+1": -1.97, "0": 1.27, "-1": 5.26}, "formation_energy_with_fermi_level_in_mid_gap_eV": 0.2, "growth_for_these_energies": {"favours_the_defect": "most", "chemical_potentials_from_elements_at_0_K_eV": {"F": -3.75, "O": -3.16}, "in_equilibrium_with": ["the phases into which the crystal would decompose, in its place", "elemental In", "solid SiO₂ from the Materials Project", "solid In₂Si₂O₇ from the Materials Project", "solid InOF from the Materials Project"]}, "unpaired_electrons": {"+1": 0, "0": 1, "-1": 0}, "capture_of_a_carrier": {"charge_before": 0, "captures": "hole", "zero_phonon_line_eV": 3.25, "relaxation_energy_eV": 1.25, "mean_phonon_energy_meV": 40, "huang_rhys_factor": null, "classical_barrier_to_nonradiative_capture_eV": 0.8, "emission_peak_if_radiative_eV": 2.0, "emission_width_at_300_K_eV": 0.65}}, "structure": {"cell": {"a": 4.75, "c": 6.827}, "sites": [["In", "2e", 0, 0, 0.3007], ["Si", "2c", "1/3", "2/3", 0], ["O", "6k", 0.379, 0, 0.1437]], "relaxed_in": "r²SCAN", "starting_structure": "a calculated one from the Alexandria database"}, "ground_state": {"method": "r²SCAN", "program": "our DFT code", "energy_above_hull_meV_per_atom": 74, "magnetic_order": "none"}, "notes_on_the_results": {"notes": ["Charges from +1 to −1 were calculated, in a supercell of 80 atoms whose images lie 10.7 Å apart. There, at one mean-value k-point, away from Γ, VASP relaxed 13 defect structures with PBEsol, and then, with r²SCAN, the best at each charge that the defect held. A relaxation stops, often at its first step in the second functional, once it is predicted to gain under 4 meV more in the first or 8 meV in the second, and that gain is counted. One that runs out of steps may have up to 50 meV left. The size correction (after Kumagai and Oba) uses a static permittivity of 7.6 to 9.2 by axis. Of two sites it is on the one that is lowest at a charge of +1, by 0.00 eV in PBEsol. Its other charges were started only there, and on another site its levels may differ.", "Aligned by the mean electrostatic potential, HSE06's valence-band top lies 0.51 eV below r²SCAN's, and its conduction-band bottom 0.25 eV above r²SCAN's, whose gap is 3.59 eV with the supercell's settings. Unless it is said below, a deep level stays put while those edges move, so its depth changes by that edge's shift.", "At the level (+1/0) the electron is localised on a bonded pair of In that were 2.69 Å apart. Its energy is taken from the orbital that it fills, in the distorted cell with that orbital empty, since r²SCAN would spread it out, and moves with the conduction-band bottom from r²SCAN to HSE06. The level (0/−1) isn't settled, since if the localised electron comes out too deep, it comes out too near the conduction band. The crossing (+1/−1) doesn't depend on that, and lies 3.62 eV above the valence-band top.", "At a charge of +1, it has 2 Si at 2.01 Å, 1 In at 2.26 Å and 1 O at 2.32 Å, where O had 2 Si at 1.78 Å, 1 In at 2.10 Å and 1 O at 2.27 Å. At a charge of −1, it has 2 Si at 1.86 Å and 1 O at 2.25 Å, where O had 2 Si at 1.78 Å, 1 In at 2.10 Å and 1 O at 2.27 Å (of which 1 In is now 3.60 Å away), and one In atom has moved 1.6 Å away from the defect's site. At a charge of 0 the defect has the localised electron. It is shared by two In that were already bonded, and hold 35% and 29% of its orbital. Their bond lengthens from 2.69 to 2.70 Å. The first In's 2 bonds to O, of 2.05 Å, lengthen by 0.08 Å, and its bond to F, of 2.26 Å, lengthens by 0.97 Å.", "These energies put the crystal 74 meV per atom above its competing phases of other formulas, so it is taken as level with them, which narrows the chemical potentials' range or fixes them.", "At a charge of 0 the defect can capture a hole from the valence-band top, which frees 3.25 eV. The atoms then move, by 9.9 amu^½ Å in mass-weighted distance, and give 1.25 eV to phonons, so the emission peaks at 2.00 eV. Of that relaxation, 0.22 eV is the correction for the cell's size, mostly for the ions' polarisation beyond it. The motion and its forces are only those within the cell. By the forces that set off that motion, the phonons' mean energy is 40 meV, and so the Huang–Rhys factor is 31. That makes the band 0.53 eV wide at half its height in the cold, and 0.65 eV at 300 K. The two states' parabolas cross 0.80 eV up, which is the classical barrier to capture without light. Any error in HSE06's gap passes into these energies. Stiff modes rule the phonons' mean energy, and far softer ones the atoms' motion, so that Huang–Rhys factor can't be trusted. The hole is taken from its band's edge, though by this method it first traps itself in this crystal, by 0.32 eV, which would lower the zero-phonon line by as much. In our tests in GaN, this method's emission peaks were 0.15 to 0.9 eV too low.", "These numbers aren't settled, and are only for information. Counted from the valence-band top, the runs put the level (0/−1) at 3.99 eV.", "F₂ and O₂ are taken as no richer than at 1000 K and 1 bar, and all else is at 0 K. With the Fermi level less than 1.97 eV above the valence-band top its energy is below zero, so it would form until it had pushed the Fermi level back. No growth is in equilibrium with so unstable a crystal. Its own atoms' chemical potentials are on average 0.07 eV higher than those that are used, and one element's may be many times that, which would shift the formation energies, but not the levels.", "Only the nearest neighbours are listed, so longer bonds may be left out. HSE06 often makes so wide a gap too narrow, by a few tenths of an eV or, in the widest, by over 2 eV, so levels may lie further from one edge or both than is given, and one just inside the true gap may be missed. The edges' error also passes into the formation energies of charged states, and of those with a shallow or localised carrier.", "The remaining notes are on the crystal's structure and ground state.", "The crystal's relaxation began in space group P-1 with 10 atoms in the primitive cell, and ended within 0.03 Å of the higher symmetry of space group P-31m."]}, "run_times": {"this_property": ["Our DFT code, r²SCAN single point, 2 runs (10 atoms): 4 s (75 k-points) and 8 s (288 k-points) on 4 vCPUs.", "Our DFT code, HSE06 single point with band energies (10 atoms, 45 k-points, bands at 5 k-points): 41 s on 16 vCPUs (AMD EPYC).", "Our DFT code, r²SCAN single point with band energies (10 atoms, 144 k-points, bands at 4 k-points): 11 s on 4 vCPUs (Intel Xeon 6975P-C).", "Our DFT code, r²SCAN DFPT Γ-point phonons, permittivity and Born charges with their ground state (10 atoms, 75 k-points, further k-points of its own for the field's response): 18 s on 16 vCPUs (AMD EPYC).", "pydefect, finite-size charge corrections, 18 runs: 2 to 5 s each on 4 vCPUs (AMD EPYC), summing to 48 s.", "Its runs, timed or not, include those on the perfect crystal, and any on an element, but not those behind its hull of competing phases."]}}